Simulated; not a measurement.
{"formula": "Al2Si2O5(OH)4", "space_group": "P1", "property": "Seebeck coefficient against doping and temperature", "of": {"carriers": "electrons"}, "method": {"name": "Boltzmann equation at a constant relaxation time, on HSE06's bands with spin–orbit coupling, as our own script fitted them to its levels and r²SCAN's", "program": "The DFT code and BoltzTraP2 26.3.1", "known_error": "In our only tests with gaps over 1 eV in r²SCAN, on three oxides and TiCoSb, whose gaps reach 2.2 eV, it fell short of all 14 measured coefficients, typically by a third."}, "notes": ["BoltzTraP2 interpolated the bands from 236 k-points that symmetry leaves distinct, and misses further points near the edges by about 1 meV.", "Each mass is that of one parabolic band with as many electrons and the same conductivity or Seebeck coefficient.", "The values without an axis are for grains of all orientations side by side. In so low a symmetry the axes are the conductivity's principal ones, which are found anew at each doping and temperature.", "While one sign of carrier conducts, the coefficient depends on how the relaxation time changes with energy, and not on its length. The second set of values has scattering in proportion to the density of states, which in doped crystals missed measurements by more, nearly always falling short, and sometimes had the wrong sign.", "The highest power factor is sought among the dopings of 10¹⁷ to 10²¹ per cm³ that give the coefficient the carriers' own sign, and leave the Fermi level within 0.5 eV of the gap.", "Doping only moves the Fermi level in the static crystal's bands, which is crude at 10²¹ per cm³. Phonon drag and polarons are left out, and whether the crystal can be so doped or so heated isn't calculated.", "The remaining notes are on the crystal's structure and ground state.", "The gap in r²SCAN+rVV10 is typically 20 to 30% too narrow, by our tests."], "caution": "Some of these results are doubtful; see the notes after them.", "values": {"net_doping_per_cm3": [1e+18, 1e+19, 1e+20, 1e+21], "seebeck_coefficient_microvolt_per_K": {"300 K": [-399, -209, -66, null], "600 K": [-490, -294, -121, null], "900 K": [-543, -346, -163, null]}, "seebeck_coefficient_with_scattering_by_density_of_states_microvolt_per_K": {"300 K": [-350, -167, -43, null], "600 K": [-441, -248, -85, null], "900 K": [-494, -298, -121, null]}, "seebeck_coefficient_by_axis_microvolt_per_K": {"best conducting": {"300 K": [-399, -209, -66, null], "600 K": [-490, -294, -121, null], "900 K": [-543, -346, -163, null]}, "second": {"300 K": [-399, -209, -66, null], "600 K": [-490, -294, -121, null], "900 K": [-543, -346, -163, null]}, "third": {"300 K": [-399, -209, -66, null], "600 K": [-489, -294, -121, null], "900 K": [-542, -346, -162, null]}}, "conductivity_over_relaxation_time_1e18_per_ohm_m_s": {"300 K": [0.058, 0.57, 5.5, null], "600 K": [0.056, 0.56, 5.5, null], "900 K": [0.055, 0.55, 5.4, null]}, "conductivity_over_relaxation_time_by_axis_1e18_per_ohm_m_s": {"best conducting": {"300 K": [0.059, 0.59, 5.7, null], "600 K": [0.058, 0.57, 5.6, null], "900 K": [0.056, 0.56, 5.5, null]}, "second": {"300 K": [0.057, 0.57, 5.5, null], "600 K": [0.056, 0.56, 5.4, null], "900 K": [0.055, 0.54, 5.3, null]}, "third": {"300 K": [0.057, 0.57, 5.4, null], "600 K": [0.055, 0.55, 5.4, null], "900 K": [0.054, 0.54, 5.2, null]}}, "fermi_level_above_the_conduction_band_bottom_eV": {"300 K": [-0.05, 0.02, 0.16, null], "600 K": [-0.16, -0.04, 0.14, null], "900 K": [-0.29, -0.11, 0.12, null]}, "conductivity_mass_in_electron_masses": {"300 K": [0.49, 0.49, 0.51, null], "600 K": [0.5, 0.5, 0.52, null], "900 K": [0.51, 0.51, 0.53, null]}, "seebeck_mass_in_electron_masses": {"300 K": [0.48, 0.48, 0.49, null], "600 K": [0.48, 0.49, 0.49, null], "900 K": [0.49, 0.49, 0.49, null]}, "highest_power_factor_over_relaxation_time_1e10_W_per_m_K2_s": {"300 K": 2.9, "600 K": 8.0, "900 K": 15}, "doping_at_that_power_factor_per_cm3": {"300 K": 3e+19, "600 K": 9e+19, "900 K": 2e+20}, "seebeck_coefficient_at_that_power_factor_microvolt_per_K": {"300 K": -129, "600 K": -131, "900 K": -134}, "gap_of_these_bands_eV": 7.07}, "structure": {"cell": {"a": 5.142, "b": 5.141, "c": 7.338, "alpha": 74.44, "beta": 84.5, "gamma": 60.2}, "sites": [["Al", "1a", 0, 0, 0], ["Al", "1a", 0.3291, 0.3293, 0.0018], ["H", "1a", 0.3462, 0.5685, 0.2603], ["H", "1a", 0.4642, 0.9179, 0.8512], ["H", "1a", 0.6849, 0.8898, 0.2617], ["H", "1a", 0.9601, 0.2766, 0.2491], ["Si", "1a", 0.0055, 0.8013, 0.6126], ["Si", "1a", 0.6626, 0.4582, 0.6145], ["O", "1a", 0.0407, 0.7251, 0.8386], ["O", "1a", 0.056, 0.2261, 0.1351], ["O", "1a", 0.2767, 0.1065, 0.848], ["O", "1a", 0.2909, 0.6099, 0.1299], ["O", "1a", 0.3264, 0.6326, 0.5183], ["O", "1a", 0.6609, 0.3451, 0.8401], ["O", "1a", 0.6753, 0.992, 0.13], ["O", "1a", 0.785, 0.703, 0.5422], ["O", "1a", 0.8609, 0.1721, 0.518]], "relaxed_in": "r²SCAN+rVV10", "starting_structure": "a measured one from the Crystallography Open Database"}, "ground_state": {"method": "r²SCAN+rVV10", "program": "dft", "energy_above_hull_meV_per_atom": 10, "magnetic_order": "none"}, "notes_on_the_results": {"notes": ["The bands are r²SCAN's, corrected by a fit to HSE06's own levels at 58 k-points. Near the edges the fit misses a point that is left out of it by about 3 meV, on average.", "The bands have a gap of 7.07 eV, against a gap of 5.86 eV in r²SCAN with spin–orbit coupling.", "Within 0.3 eV of their bottom, the conduction bands have minima at Γ (one valley).", "A null Seebeck coefficient at one doping is where the Fermi level would lie over 0.5 eV beyond the gap, which wasn't calculated."]}, "run_times": {"this_property": ["r²SCAN single point (17 atoms, 75 k-points): 16 s on 4 vCPUs (AMD EPYC).", "r²SCAN single point (17 atoms, 280 k-points): 11 s on 16 vCPUs (AMD EPYC).", "r²SCAN single point with band energies, 2 runs (17 atoms, 75 k-points): 8 s (bands at 52 k-points) and 14 s (bands at 194 k-points) on 16 vCPUs (AMD EPYC).", "r²SCAN+SOC single point with band energies, 5 runs (17 atoms, 75 k-points): from 21 s (bands at 116 k-points) to 35 s (bands at 141 k-points) on 16 vCPUs, summing to 2.0 min.", "Gaussian-process model of a hybrid's correction to the bands, 3 runs: 2 to 3 s each on 4 vCPUs (AMD EPYC), summing to 8 s.", "HSE06+SOC single point with band energies, 2 runs (17 atoms, 40 k-points, light settings): 75 s (bands at 16 k-points) and 2.9 min (bands at 20 k-points) on 16 vCPUs.", "BoltzTraP2, band interpolation and Boltzmann transport (17 atoms, 16 bands, 236 irreducible k-points): 13 s on 4 vCPUs (AMD EPYC).", "BoltzTraP2, band interpolation and search for valleys (17 atoms, 16 bands, 236 irreducible k-points): 7 s on 4 vCPUs (AMD EPYC).", "Together these used 1.8 vCPU-hours."]}}